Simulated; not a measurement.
{"formula": "CaMnFeSi2", "space_group": "I-4m2", "property": "electric field gradients and quadrupole couplings", "method": {"name": "r²SCAN", "program": "dft", "known_error": "In our tests on 74 crystals, none a known magnet or with a U, 83 quadrupole couplings lay typically 10% from the measured ones, but small ones can be far off, and in four salts with nearly degenerate d orbitals Fe's Mössbauer splittings were mostly 1.6 to 3 times too large."}, "notes": ["The gradients are for atoms at rest. Vzz is the tensor's principal value of largest size. A coupling is the size of eQVzz/h, for the isotope's tabulated quadrupole moment Q (Stone, IAEA, INDC(NDS)-0833, 2021).", "The gradients are those of the magnetic state, whose order, uneven filling of the orbitals or slight distortion can give a site a gradient or an asymmetry that the structure's symmetry forbids. Where it makes a site's atoms differ, the largest is given. An NQR line leaves out the hyperfine field of that order, which would split it.", "The remaining notes are on the crystal's structure and ground state.", "r²SCAN puts the magnetic metals Cr, Fe and Co too low in energy beside many of their compounds, so one that has been made can seem unstable, most of all where that element is among its competing phases.", "r²SCAN can give a metal moments that are too large, or that the real one lacks, and can choose the wrong order."], "caution": "Some of these results are doubtful; see the notes after them.", "structure": {"cell": {"a": 3.95, "c": 10.498}, "sites": [["Ca", "2a", 0, 0, 0], ["Mn", "2c", 0, 0.5, 0.25], ["Fe", "2d", 0, 0.5, 0.75], ["Si", "4e", 0, 0, 0.3815]], "relaxed_in": "r²SCAN", "starting_structure": "a calculated one from the Alexandria database"}, "values": {"sites": {"Ca": {"Vzz_1e21_V_per_m2": -1.12, "asymmetry": 0.38, "isotope": "43Ca", "quadrupole_coupling_size_MHz": 1.1, "highest_NQR_line_MHz": 0.233}, "Mn": {"Vzz_1e21_V_per_m2": 1.09, "asymmetry": 0.18, "Vzz_axis": "at 34° to its shortest bond (to Si)", "isotope": "55Mn", "quadrupole_coupling_size_MHz": 8.73, "highest_NQR_line_MHz": 2.6}, "Fe": {"Vzz_1e21_V_per_m2": -1.69, "asymmetry": 0.99}, "Si": {"Vzz_1e21_V_per_m2": 1.74, "asymmetry": 0.58}}}, "ground_state": {"method": "r²SCAN", "program": "dft", "energy_above_hull_meV_per_atom": 61, "magnetic_order": "antiferromagnetic"}, "notes_on_the_results": {"notes": ["By Löwdin's projections, Mn's d orbitals hold 5.75 electrons, and dxy + dx²−y² − (dxz + dyz)/2 − dz² is +0.02, with z along the axis of Vzz. These counts move charge from anions to cations, so they compare only between sites with like neighbours, and to about 0.03 electron. A positive imbalance makes Vzz more positive, but uneven p orbitals, which aren't counted, often outweigh it.", "At Ca, Fe and Si, a coarser mesh of k-points may change the gradient by up to a quarter, or by 0.04 × 10²¹ V/m² where it is small.", "Where the asymmetry is near 1, Vzz's sign and axis say little.", "The remaining notes are on the crystal's structure and ground state.", "In its magnetic order, a distortion strains the crystal by up to 0.6% and shifts atoms by up to 0.03 Å, which is averaged out in the structure that is given."]}, "run_times": {"this_property": ["r²SCAN single point with electric field gradients, 2 runs (20 atoms, spin-polarised): 47 s (280 k-points) and 84 s (528 k-points) on 16 vCPUs (AMD EPYC).", "r²SCAN single point (20 atoms, 400 k-points, spin-polarised): 65 s on 16 vCPUs (AMD EPYC).", "Together these used 52 vCPU-minutes."]}}